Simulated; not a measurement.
{"formula": "ZrAgAu", "space_group": "P2_1/m", "property": "magnetic ordering temperature, exchange couplings and magnons", "method": {"name": "r²SCAN linear response, with a classical Monte Carlo", "program": "The DFT code and UppASD 6.0.2"}, "notes": ["The spins are turned slightly, with all the electrons free to relax, and the energy is mapped on E = −Σ J e·e over pairs of unit vectors, so a positive J favours parallel spins.", "The model leaves out anisotropy, which can hold a collinear order against a small gain.", "The Curie–Weiss temperature is much rougher than an ordering temperature, and can have the wrong sign where couplings compete.", "A coupling's neighbours are the number of such pairs that an atom of its first site has, on average.", "The values leave out spin–orbit coupling.", "The remaining notes are on the crystal's structure and ground state.", "r²SCAN can give a metal moments that are too large, or that the real one lacks, and can choose the wrong order."], "caution": "Some of these results are doubtful; see the notes after them.", "structure": {"cell": {"a": 5.077, "b": 4.99, "c": 5.082, "beta": 119.09}, "sites": [["Zr", "2e", 0.02, 0.25, 0.2246], ["Ag", "2e", 0.3551, 0.25, 0.8819], ["Au", "2e", 0.6786, 0.25, 0.5409]], "relaxed_in": "r²SCAN", "starting_structure": "a calculated one from the Alexandria database"}, "values": {"neel_temperature_K": 69, "mean_field_temperature_K": 208, "curie_weiss_temperature_K": 197, "model_keeps_the_order": false, "magnon_bandwidth_meV": null, "mean_spins_with_what_they_induce_μB": {"Zr": 0.46}, "chief_couplings": [{"pair": "Zr–Zr", "distance_Å": 3.32, "neighbours": 2, "spins": "parallel", "J_meV": 24.8}, {"pair": "Zr–Zr", "distance_Å": 3.83, "neighbours": 2, "spins": "opposed", "J_meV": -1.2}, {"pair": "Zr–Zr", "distance_Å": 4.96, "neighbours": 2, "spins": "parallel", "J_meV": -1.2}, {"pair": "Zr–Zr", "distance_Å": 5.08, "neighbours": 2, "spins": "opposed", "J_meV": -0.9}, {"pair": "Zr–Zr", "distance_Å": 5.08, "neighbours": 2, "spins": "opposed", "J_meV": -0.2}, {"pair": "Zr–Zr", "distance_Å": 5.25, "neighbours": 2, "spins": "opposed", "J_meV": -0.7}, {"pair": "Zr–Zr", "distance_Å": 7.12, "neighbours": 6, "spins": "67% opposed", "J_meV": 0.5}, {"pair": "Zr–Zr", "distance_Å": 7.12, "neighbours": 4, "spins": "opposed", "J_meV": -0.1}]}, "ground_state": {"method": "r²SCAN", "program": "dft", "energy_above_hull_meV_per_atom": 26, "magnetic_order": "antiferromagnetic", "kind_of_order_is_decided_in_this_method": false}, "notes_on_the_results": {"notes": ["In this calculation it is a metal.", "All of one atom's couplings add up to: Zr +53.6 meV. In such a sum each counts as positive where it favours this order. The model fades them out between 12 and 24 Å, and each sum is of the faded ones, though the chief couplings are given whole. In the model, parallel spins lie 1.3 meV per spin above this order, with the structure held.", "Cooled in UppASD, the model ends in a spiral or canted state, 0.05 meV per spin below this order. That gain is 0.2% of the cooled state's energy. In that state the Zr–Zr pairs at 3.83 Å that are opposed in this order have a mean cosine of −0.79, and the Zr–Zr pairs at 7.40 Å that are opposed in this order have a mean cosine of −0.45.", "In a classical Monte Carlo (UppASD) the cooled state orders at 69 K, against 208 K in mean field. That state isn't the collinear order that was calculated, but is nearly level with it and has no net moment either, so its temperatures are taken for the crystal's. Moments this small change their size as they turn, which the model leaves out, so the temperatures may be wrong by a factor of two or more.", "The response is on a k-mesh of 432 points, with a smearing of 0.1 eV.", "A metal's distant couplings converge slowly. In our test on 142 metals of up to 16 atoms, by the force theorem, a k-mesh 1.5 times as fine, with the couplings faded out by 36 Å, changed the mean-field temperature by a median 1%. It changed those stiffnesses and magnon speeds that we would give as values by a median 3%, and one in ten by over 14%, and it reversed the order's stability against small turns in 9 of the metals.", "The remaining notes are on the crystal's structure and ground state.", "The magnetic order is undecided, since the lowest states are too close to rank with confidence."]}, "run_times": {"this_property": ["r²SCAN single point (12 atoms, 64 k-points, spin-polarised, light settings): 11 s on 4 vCPUs (Intel Xeon).", "r²SCAN single point with exchange couplings (12 atoms, 432 k-points, spin-polarised): 8.5 min on 16 vCPUs (Intel Xeon).", "UppASD, classical Heisenberg Monte Carlo temperature scan with the model's ground state (4 spins and 2,068 couplings per cell, supercells of some thousands of spins): 23 min on 2 vCPUs (Intel Xeon).", "Together these used 3.0 vCPU-hours."]}}